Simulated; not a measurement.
{"film": "amorphous In–Ga–Zn oxide (In:Ga:Zn = 2:1:1)", "defect": "one added H", "series": "Added H atoms in amorphous In–Ga–Zn oxide (In:Ga:Zn = 2:1:1), from site to site", "method": "Plane-wave PAW DFT in our DFT code, at the one k-point (¼, ¼, ¼) and at the film's own fixed lattice. r²SCAN found the structures, with the middle of a smooth cutoff at 330 eV in the searches and then at 540 eV. HSE06, DD-PBE0 and HISS are single points at those structures, at 510 eV. DD-PBE0 has 1/ε∞ = 0.267 of exact exchange, by the film's calculated ε∞, and HISS is a double range-separated hybrid. An even number of electrons was relaxed without spin, and then tested for a lower magnetic state in r²SCAN, but in the hybrids only at saddles with a narrow gap. \"HSE06, relaxed\" is no single point, but has each structure converged again in HSE06. At each charge DFT relaxed starting structures about the site, and for a full shell that stayed there a learned potential proposed more. The lowest form at the site was taken, which needn't be the lowest in the cell. Where hops were searched, it then settled, step by step, into any lower minimum that it reaches with its electrons kept, either over less than 0.2 eV or, if that minimum is no hop away, by a way no higher than its lowest hop. Values are for the settled form unless they say otherwise. H was searched throughout one sphere, of radius 3.5 Å about an O, so its forms lie at different places. At +1 it's a hydroxyl. At −1 it was searched as H⁻ on metal, and separately as a hydroxyl beside two electrons that metals trap within 4.2 Å of the H, and a level takes the lower of those in each method unless it says otherwise. That second search mostly began by drawing two metals together as the O between them made way. It had no learned potential, hops or settling, so how fast its form arises is unknown, and charge 0 wasn't started from it. A formation energy has the Fermi level at the conduction edge, counts O from ½O₂ and H from ½H₂ at rest, and has Kumagai and Oba's correction for a charge's images. A level (q/q′) is the Fermi level at which those charges tie. Levels are counted from the same method's conduction edge in the perfect cell, with its atoms at rest, so a negative one is in the gap and a positive one in the band. That edge is at Γ, from a 2×2×2 mesh. Electrons that spread over more than a quarter of the atoms are the band's, and give no value. Atoms' shares and charges, lengths and harmonic wavenumbers are r²SCAN's. A free energy adds the ideal gas and three modes for each atom that comes or goes, and no other change in the film's vibrations or edges. To see whether the glass itself had relaxed, each full shell's form was undone, with any missing O put back in the best of up to 25 holes. A form one hop away wasn't, and may include such a gain. It's the end of one of the lowest few hops, and others may end lower. In, Ga and Zn count as bonded to O within 2.65, 2.35 and 2.5 Å, and to H within 2.45, 2.2 and 2.25. A bond to O is broken or made if it passes that by 0.15 Å on both sides. Coordinates are in Å from the O, the vacant site, the H or the middle of two H.", "film's_making": "The film is modelled by 8 cubic, periodic and stoichiometric cells of 171 atoms, with no surface and no hydrogen of their own. A learned potential cooled each from a melt, at 10 K/ps from 1,900 to 700 K, at no pressure. r²SCAN relaxed the cells to zero pressure, though a cube keeps a shear stress of about 1 GPa, and aged them: it put a vacancy (neutral, and +2) or a proton at each O, or a hydride beside each metal atom, relaxed, undid that and relaxed again, and kept any form that was over 0.04 eV lower with no O–O or metal–metal bond. A wider search can still find lower ones. A sputtered or ALD film isn't made so, and its structure may differ.", "known_errors": "At 34 sites r²SCAN's search was repeated with twice the effort and another seed. Of their 60 forms, 49 kept their energy within 0.05 eV. Seven came out lower, by up to 0.4 eV (about 30% of r²SCAN's gap), and four higher, by up to 0.75. Forms in five compositions were relaxed again in cells eight times as large, in r²SCAN at the lower cutoff and with no new search. Some bare vacancies then gave their electrons to the band, and fell by 0.4 to 1.5 eV (30% of r²SCAN's gap or more), so the small cell can hold forms that a film wouldn't. They were all three neutral ones whose filled level lay within 0.3 eV of the conduction edge, three of 13 from there to 0.7, and seven of nine at +1 within 0.6, but none of 13 deeper forms. With electrons kept at the defect, 39 levels moved by 0.05 eV (root mean square; 4% of that gap), and 81 formation energies by 0.06, but 20 others, in which more than five atoms move over 0.5 Å, by 0.18 (15%). At the same structures, 16 r²SCAN levels differed in VASP by 0.04 eV, and 40 formation energies by 0.07 (root mean squares; 3 and 5% of the gap). From each method's conduction edge, 29 levels lay on average 0.57 eV higher in r²SCAN than in the RPA with G₀W₀'s edge, and 0.40 higher in HSE06 (19 and 14% of G₀W₀'s gap). DD-PBE0's and HISS's differed from the RPA's by 2 and 5% of it (root mean squares), though their gaps are 17% wider. Those tests were made before the hydroxyl was searched at −1. With about twice the starts its energy stayed within 0.05 eV at 17 of 24 sites, fell at six, by up to 0.3 eV (about 25% of r²SCAN's gap), and rose at one, by 0.4. A site then also starts from the whole cell's other minima, which lowered about one in eight, by a median of 0.3 eV and up to 1.2. Others may be missed by as much. In cells eight times as large, 20 forms with two electrons trapped beside one H were relaxed again too. Five of the nine whose filled level lay over r²SCAN's conduction edge or within 0.3 eV of it gave them to the band, but none of 11 deeper ones. With their electrons kept, their levels moved by 0.05 eV (root mean square; 3% of r²SCAN's gap). With the hydroxyl, 13 r²SCAN levels differed in VASP by 0.02 eV (2% of the gap), and 11 lay on average 0.57 eV over the RPA's, HSE06's 0.36 over, DD-PBE0's 0.04 under and HISS's 0.06 over (19, 12, 1 and 2% of G₀W₀'s gap). The correction for images puts its whole charge at the H, which by a model of two point charges lowers its level by about 0.02 eV.", "lab_check": "We found no measured thermodynamic level or formation energy of this defect in an amorphous film, so those and their trends with composition are unchecked. r²SCAN and HSE06 make H a shallow donor in crystalline ZnO, In₂O₃ and β-Ga₂O₃, as H or muonium is observed to be, while DD-PBE0 and HISS put its (+1/−1) level 0.3 eV under β-Ga₂O₃'s conduction edge. In dense amorphous InGaZnO₄ each method makes the lowest H⁺ stabler than the lowest H⁻ up to the conduction edge, in all eight cells, and in HSE06 no neutral atom was stable at any of 58 sites, as measured carriers and muons imply. A hydroxyl beside two trapped electrons, which was searched after that check, is stabler than the cell's lowest H⁺ at the edge in one of them in DD-PBE0 and HISS, and in none in r²SCAN or HSE06. With no bar set, H⁻'s filled level there (at the 50 or so sites where it stood out from the valence band) was on average 27% shallower in HSE06 than a measured state that grows with H but may be OH's, and 3 to 6% deeper in HISS and DD-PBE0. Five of hydrogen's harmonic wavenumbers in crystalline ZnO and In₂O₃ were 5.3% from measured ones in r²SCAN (root mean square, with the stretches' anharmonicity taken out), which just misses our bar of 5%. HSE06's gap of amorphous InGaZnO₄ is 21% under measured ones, and DD-PBE0's and HISS's are 8 to 9% over.", "cell": {"atoms": "In36 Ga18 Zn18 O99", "side_Å": 13.0, "film's_density_g/cm³": 6.1}, "site": "cell 6, site 140, an O that was chosen at random, apart from its cell's others", "cell's_gap_eV": {"r²SCAN": 1.04, "HSE06": 2.12, "DD-PBE0": 2.97, "HISS": 3.05, "HSE06, relaxed": 2.19}, "calculated_static_permittivity_in_the_correction": 13.8, "charges": [{"charge": "+1", "starting_structures": "52, of which 9 went to another place or bonding", "hydrogen_is": "a hydroxyl", "hydrogen": [{"nearest_O_Å": 0.973, "next_O_Å": 2.35, "between_those_O_Å": 2.92, "nearest_O's_metals": "Ga at 1.94 Å (4 O), Zn at 2.19 Å (5 O), Zn at 2.31 Å (4 O)", "Bader_charge_e": 0.6}], "from_the_chosen_site_Å": 3.31, "film's_change": {"furthest_move": "In by 0.66 Å", "move_over_0.5_Å": "1 In", "bonds_broken": "1 Zn–O", "bonds_made": "1 In–O"}, "atoms_within_3.5_Å_xyz": "H 0.00 0.00 0.00; O -0.70 -0.65 -0.18; O -0.15 1.19 2.01; O 0.72 1.51 -1.65; Zn -1.15 -0.39 2.07; Ga -2.31 0.22 -0.83; O 2.24 -0.59 -1.12; In 0.42 -0.24 -2.64; Zn -0.55 -2.70 0.60; O -2.16 2.03 -0.81; Ga 2.40 1.84 -0.85; O 1.44 -2.71 0.95; O -2.75 0.61 1.55; O -1.89 -0.14 -2.69; Ga 2.40 -2.33 -0.53; O -1.45 -2.18 2.28; In -1.83 2.47 1.66", "H's_wavenumbers_cm⁻¹": [3633, 918, 737], "formation_energy_eV": {"r²SCAN": -0.76, "HSE06": -0.5, "DD-PBE0": -0.13, "HISS": -0.03, "HSE06, relaxed": -0.46}, "of_which_the_images'_correction_in_r²SCAN_eV": 0.1, "to_add_for_a_free_energy_eV": {"for its H, against 0.05 bar of H₂": {"100 °C": 0.44, "250 °C": 0.57}}}, {"charge": "0", "searched_without": "any start from the hydroxyl beside trapped electrons, which with one electron may be a form too, and the lowest", "starting_structures": "2, of which 2 gave electrons to the conduction band", "no_form": "r²SCAN found none here, and the hybrids weren't tried."}, {"charge": "−1", "searched_as": "H⁻ on metal", "starting_structures": "45, of which 4 went to another place or bonding and 7 gave electrons to the conduction band", "hydrogen_is": "H on metal", "hydrogen": [{"nearest_O_Å": 2.56, "its_metals": "Zn at 1.68 Å (3 O), Zn at 1.69 Å (3 O)", "Bader_charge_e": -0.46}], "from_the_chosen_site_Å": 2.3, "film's_change": {"furthest_move": "Zn by 0.78 Å", "move_over_0.5_Å": "1 Zn", "bonds_broken": "1 Zn–O"}, "atoms_within_3.5_Å_xyz": "H 0.00 0.00 0.00; Zn -1.66 0.26 -0.06; Zn 1.49 0.78 0.15; In 1.05 -2.07 0.94; O -0.04 -2.42 -0.85; O -1.55 2.14 0.21; O 2.54 -0.83 0.14; O 1.11 1.36 2.04; O -0.51 -1.56 2.23; O 0.79 -0.06 -2.80; O -2.21 -0.10 -1.97; O 1.51 2.46 -0.79; Ga 0.96 -1.80 -2.21; O -2.75 -1.26 0.49; Zn -2.15 -2.05 -1.20; In -0.61 2.59 1.94", "H's_wavenumbers_cm⁻¹": [1672, 928, 568], "highest_filled_Kohn–Sham_level_with_over_8%_on_H,_where_near_or_over_the_valence_edge_eV": {"r²SCAN": -0.71, "HSE06": -1.63, "DD-PBE0": -2.47, "HISS": -2.42, "HSE06, relaxed": -1.72}, "formation_energy_eV": {"r²SCAN": 1.56, "HSE06": 1.46, "DD-PBE0": 1.08, "HISS": 1.11, "HSE06, relaxed": 1.42}, "of_which_the_images'_correction_in_r²SCAN_eV": 0.11, "a_lower_form_one_hop_away": {"hop": "H moves among the metals", "barrier_in_r²SCAN_eV": 0.6, "formation_energy_eV": {"r²SCAN": 1.18, "HSE06": 1.13, "DD-PBE0": 0.77, "HISS": 0.89, "HSE06, relaxed": 1.07}}, "to_add_for_a_free_energy_eV": {"for its H, against 0.05 bar of H₂": {"100 °C": 0.31, "250 °C": 0.43}}}, {"charge": "−1", "searched_as": "a hydroxyl beside two trapped electrons", "starting_structures": "95, of which 54 gave electrons to the conduction band, 7 trapped their charge elsewhere in the film and 8 went to another place or bonding", "hydrogen_is": "a hydroxyl", "hydrogen": [{"nearest_O_Å": 0.971, "next_O_Å": 2.05, "between_those_O_Å": 2.92, "nearest_O's_metals": "Zn at 2.07 Å (4 O), Zn at 2.07 Å (4 O), In at 2.45 Å (4 O)", "Bader_charge_e": 0.58}], "trapped_electrons": {"of_the_highest_filled_level": "In with 4 O has 17% (and gains 0.59 e), In with 4 O has 11% (and gains 0.37 e), Zn with 4 O has 9% (and gains 0.15 e)", "closest_of_those_metals": "In–Zn at 2.75 Å, against 3.38 in the perfect film"}, "from_the_chosen_site_Å": 2.55, "film's_change": {"furthest_move": "O by 2.10 Å", "move_over_0.5_Å": "1 O and 1 In", "bonds_broken": "2 In–O", "bonds_made": "1 Zn–O"}, "atoms_within_3.5_Å_xyz": "H 0.00 0.00 0.00; O -0.01 -0.02 0.97; O 1.00 -0.46 -1.74; O -2.02 -0.48 -0.91; Zn -2.08 -0.05 1.13; Zn 1.97 0.50 1.26; Ga 1.21 -2.20 -1.19; O 1.78 2.13 0.23; O 0.22 -2.78 0.20; In -0.96 -0.14 -2.78; Ga 1.21 2.22 -1.60; Zn -1.80 -2.42 -0.12; O -0.44 1.80 -2.39; In -0.58 1.77 2.55; O 2.79 -1.19 1.18; In 1.28 -2.39 1.99; O 1.33 0.97 3.08", "H's_wavenumbers_cm⁻¹": [3626, 893, 660], "trapped_electrons'_Kohn–Sham_level_eV": {"r²SCAN": -0.15, "HSE06": -0.71, "DD-PBE0": -1.48, "HISS": -1.22, "HSE06, relaxed": -0.83}, "formation_energy_eV": {"r²SCAN": 1.36, "HSE06": 1.16, "DD-PBE0": 0.81, "HISS": 0.92, "HSE06, relaxed": 1.12}, "of_which_the_images'_correction_in_r²SCAN_eV": 0.09, "to_add_for_a_free_energy_eV": {"for its H, against 0.05 bar of H₂": {"100 °C": 0.44}}, "relaxed_at_+1,_in_r²SCAN_at_the_lower_cutoff": {"over_the_form_given_at_+1_eV": 0.22, "film's_furthest_atom_from_its_first_place_Å": 0.26}}], "level_(+1/−1)_from_the_conduction_edge_eV": {"r²SCAN": 1.06, "HSE06": 0.83, "DD-PBE0": 0.47, "HISS": 0.47, "HSE06, relaxed": 0.79}, "that_level_with_each_form_at_−1_eV": {"searched as H⁻ on metal": {"r²SCAN": 1.16, "HSE06": 0.98, "DD-PBE0": 0.6, "HISS": 0.57, "HSE06, relaxed": 0.94}, "searched as a hydroxyl beside two trapped electrons": {"r²SCAN": 1.06, "HSE06": 0.83, "DD-PBE0": 0.47, "HISS": 0.47, "HSE06, relaxed": 0.79}}, "that_level_with_the_lower_forms_one_hop_away_eV": {"r²SCAN": 0.97, "HSE06": 0.81, "DD-PBE0": 0.45, "HISS": 0.46, "HSE06, relaxed": 0.76}, "stable_charge_at_the_conduction_edge,_before_any_hop": {"r²SCAN": "+1", "HSE06": "+1", "DD-PBE0": "+1", "HISS": "+1", "HSE06, relaxed": "+1"}, "those_methods_agree_on_it": true, "notes": ["In the second form at −1, in r²SCAN, the highest filled level lies over the conduction edge or within 0.3 eV of it, so in a larger cell the band may take its electrons."], "note_on_the_runs": "A run of rough relaxations has up to four, with the time of all and the steps of the longest.", "run_times": ["rough r²SCAN relaxations of a search, in our DFT code, 31 runs (171 to 172 atoms): 40 to 658 s each on 8 vCPUs (AMD EPYC, Intel Xeon).", "relaxations with a learned potential, and not DFT, 2 runs (172 atoms): 6 to 8 s each on one shared H100.", "r²SCAN relaxation and single point, in our DFT code, 4 runs (171 to 172 atoms): 214 to 351 s each on 8 vCPUs (AMD EPYC, Intel Xeon).", "single points in HSE06, DD-PBE0, HISS, with the search for lower states, in our DFT code, 3 runs (171 to 172 atoms): 41 to 54 s each on one H200.", "HSE06 relaxation and single point, in our DFT code, 3 runs (171 to 172 atoms): 22 to 33 s each on one H200.", "r²SCAN force constants by finite differences, in our DFT code, 3 runs (172 atoms): 192 to 541 s each on 8 vCPUs (AMD EPYC, Intel Xeon).", "the molecule H₂ in each method, in our DFT code (2 atoms): 179 s on 8 vCPUs (AMD EPYC).", "rough r²SCAN relaxations of a search, in our DFT code, 26 runs (171 to 172 atoms): 407 to 2,842 s each on 4 vCPUs (AMD EPYC, Intel Xeon).", "single points in HSE06, DD-PBE0, HISS, with the search for lower states, in our DFT code (172 atoms): 64 s on one H100.", "HSE06 relaxation and single point, in our DFT code (172 atoms): 25 s on one H100.", "single points in r²SCAN, HSE06, DD-PBE0, HISS, with the search for lower states, in our DFT code (171 atoms): 135 s on one H200.", "single points in HSE06, with the search for lower states, in our DFT code (171 atoms): 36 s on one H200."]}